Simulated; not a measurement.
{"material": "amorphous As₃₀Sb₂₀Se₂₆.₅Te₂₃.₅", "family": "chalcogenide glasses", "design": {"Ge": 0, "As": 30, "Sb": 20, "Si": 0, "Ga": 0, "chalcogens": {"Se": 53, "Te": 47}}, "nominal_atomic_percent": {"As": 30, "Sb": 20, "Se": 26.5, "Te": 23.5}, "method": "One small cell of this glass, which a learned potential quenched from the melt. r²SCAN-D3 in the DFT code relaxed the atoms without spin, in a cell whose volume the potential had set, and HSE06 was run on the result. A gap lies between a cell's highest filled and lowest empty levels at Γ. The gap without tail states leaves about four orbitals per hundred atoms out of each band. The formation energy is from the elements' crystals, with no correction. The quench is many orders of magnitude faster than any real melt's, and the glass has no hydrogen or pores, so a deposited film may be denser or lighter. This composition may crystallise or unmix when it is really melted. In tests r²SCAN-D3 lowered the potential's resting cells by 20 to 75 meV/atom, so the potential's structures are approximate. No glass with Sb and without Ge was compared with measurements. In such selenides this potential has given Sb four Se at 2.72 Å, where measured Ge–Ga–Sb–Se glasses have three at 2.58 Å, so this network may be its artefact.", "check_against_measurements": "None of these values has been checked against measurements.", "atoms_in_the_cell": {"As": 24, "Sb": 16, "Se": 21, "Te": 19}, "shows_crystalline_order": false, "formation_energy_ev_per_atom": -0.007, "r2scan_gap_ev": 0.433, "r2scan_gap_without_tail_states_ev": 1.195, "hse06_gap_ev": 0.626, "hse06_gap_without_tail_states_ev": 1.52, "relaxation": {"converged": true, "steps": 39, "energy_change_ev": -3.424, "largest_force_left_ev_per_angstrom": 0.042}, "structure_from_the_learned_potential": {"cubic_cell_side_angstrom": 13.592, "positions_angstrom": {"As": [[9.408, 13.539, 12.168], [4.199, 7.987, 13.187], [8.018, 2.252, 8.607], [12.47, 7.045, 3.35], [12.68, 9.515, 3.666], [6.491, 6.542, 13.53], [12.708, 1.31, 6.841], [7.03, 12.78, 1.995], [0.981, 2.944, 6.512], [10.793, 7.414, 7.414], [1.429, 12.47, 2.912], [8.407, 10.725, 1.666], [5.987, 6.861, 7.327], [0.716, 6.67, 1.7], [2.374, 2.327, 8.477], [0.302, 9.385, 5.854], [3.712, 6.811, 4.484], [0.824, 13.098, 6.453], [0.032, 4.531, 0.576], [13.39, 2.212, 3.306], [12.82, 7.833, 13.406], [10.107, 4.528, 5.253], [10.606, 2.237, 12.391], [11.388, 12.178, 12.829]], "Sb": [[11.99, 10.544, 9.726], [7.289, 12.239, 9.372], [5.93, 3.103, 1.631], [3.555, 11.885, 11.787], [3.312, 9.611, 8.1], [4.262, 3.778, 11.679], [10.894, 3.704, 7.759], [1.333, 13.511, 9.066], [7.882, 2.922, 5.144], [1.276, 8.521, 11.535], [6.851, 7.556, 2.438], [7.845, 8.125, 10.122], [0.902, 3.645, 10.353], [10.75, 12.07, 1.888], [3.538, 1.734, 2.871], [8.36, 3.592, 11.699]], "Se": [[5.85, 6.516, 9.713], [3.527, 12.933, 1.793], [10.687, 10.03, 11.986], [13.232, 8.261, 9.513], [5.765, 5.656, 3.885], [11.724, 1.13, 4.652], [3.654, 6.364, 6.878], [9.685, 13.261, 9.779], [6.088, 0.961, 9.237], [9.193, 6.695, 5.71], [4.765, 9.555, 11.451], [8.885, 1.074, 6.672], [4.122, 4.669, 0.538], [12.728, 11.387, 6.618], [2.276, 2.168, 12.079], [6.78, 3.854, 7.288], [12.385, 5.657, 12.432], [1.022, 11.118, 11.757], [8.292, 7.905, 12.699], [3.676, 12.136, 9.07], [2.636, 5.642, 10.635]], "Te": [[13.556, 0.458, 1.339], [10.654, 7.743, 1.613], [6.399, 1.676, 12.812], [9.805, 9.818, 7.934], [2.688, 10.382, 5.441], [0.896, 10.086, 1.87], [13.393, 5.085, 7.53], [12.068, 1.712, 10.292], [8.555, 4.69, 0.766], [9.133, 0.787, 2.143], [6.617, 12.302, 4.573], [4.78, 0.981, 5.234], [11.62, 3.717, 2.051], [5.983, 9.539, 7.226], [1.976, 5.012, 3.715], [8.642, 10.222, 4.23], [7.13, 11.764, 12.138], [4.64, 9.209, 1.87], [9.814, 6.037, 9.526]]}}, "structure_relaxed_by_dft": {"cubic_cell_side_angstrom": 13.592, "positions_angstrom": {"As": [[9.394, 13.199, 12.509], [4.344, 6.81, 13.347], [8.237, 2.15, 9.133], [13.25, 7.277, 2.915], [13.22, 9.749, 3.091], [6.668, 5.869, 13.338], [13.022, 1.539, 6.776], [7.012, 13.131, 2.393], [1.17, 3.253, 6.566], [10.889, 7.884, 7.014], [1.8, 12.655, 2.654], [7.378, 10.76, 1.532], [5.95, 6.814, 7.589], [0.304, 7.076, 0.556], [2.29, 2.215, 8.557], [0.2, 9.726, 5.547], [4.021, 7.199, 4.711], [1.098, 13.432, 5.978], [0.039, 4.598, 0.384], [13.493, 1.998, 3.261], [11.519, 7.316, 13.289], [10.28, 4.841, 5.577], [11.007, 1.48, 12.758], [11.21, 11.563, 12.904]], "Sb": [[11.807, 11.312, 9.07], [7.165, 12.251, 9.146], [6.03, 3.2, 1.662], [3.483, 11.999, 11.529], [3.227, 9.501, 8.16], [4.271, 3.64, 11.608], [10.807, 4.283, 8.191], [1.192, 13.333, 8.663], [8.06, 3.208, 5.657], [0.613, 9.618, 11.551], [7.009, 7.022, 2.316], [7.671, 8.521, 10.301], [0.853, 3.409, 10.469], [10.076, 10.681, 1.663], [3.683, 1.942, 3.042], [8.984, 3.291, 12.792]], "Se": [[5.771, 6.746, 10.002], [3.861, 13.367, 1.581], [10.875, 9.941, 11.155], [0.232, 9.464, 8.898], [5.775, 5.451, 4.043], [11.666, 1.624, 4.801], [3.625, 6.377, 7.002], [9.502, 13.187, 9.966], [6.077, 1.019, 9.235], [9.078, 6.937, 5.778], [3.269, 9.417, 11.466], [9.186, 1.273, 7.082], [3.763, 4.583, 0.57], [12.798, 11.934, 5.83], [2.534, 1.774, 11.942], [7.298, 4.117, 7.955], [11.889, 5.075, 12.355], [0.839, 12.198, 11.77], [8.166, 7.655, 12.779], [3.612, 12.156, 8.81], [2.731, 5.395, 10.511]], "Te": [[13.308, 0.143, 1.432], [10.442, 6.921, 2.015], [6.651, 1.594, 13.014], [9.882, 10.283, 7.202], [2.741, 10.258, 5.454], [1.675, 10.226, 1.583], [13.521, 5.164, 7.912], [12.019, 1.51, 10.364], [9.011, 3.346, 2.067], [9.719, 13.514, 2.128], [6.251, 12.286, 4.785], [4.825, 1.266, 5.444], [12.136, 4.165, 2.516], [6.054, 9.493, 7.359], [1.796, 6.006, 4.04], [7.604, 9.751, 3.971], [6.6, 10.912, 11.59], [4.65, 8.466, 1.769], [10.408, 6.78, 9.39]]}}, "run_times": ["a learned potential's quench at 0.5 K/ps in LAMMPS, 4 melts to a run, 4 runs (400 atoms): 5,860 to 7,628 s each on 4 vCPUs (AMD EPYC).", "a learned potential's quench of 6 small cells in LAMMPS (80 atoms): 245 s on 4 vCPUs (AMD EPYC).", "r²SCAN-D3 relaxation, 6 runs (79 to 81 atoms): 194 to 709 s each on 16 vCPUs (AMD EPYC, Intel Xeon).", "r²SCAN-D3 single point, 6 runs (79 to 81 atoms): 14 to 29 s each on 16 vCPUs (AMD EPYC, Intel Xeon).", "HSE06 single point, 6 runs (79 to 81 atoms): 28 to 95 s each on 16 vCPUs (AMD EPYC, Intel Xeon)."]}